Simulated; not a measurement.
{"formula": "HfSnCl6", "space_group": "P-31c", "property": "Mössbauer parameters", "of": {"nucleus": "119Sn"}, "method": {"name": "r²SCAN+rVV10", "program": "dft", "known_error": "In our tests its isomer shifts missed 27 measured ones by 0.12 mm/s on average, and its splittings were typically a quarter off, and too large for tin(II)."}, "notes": ["The parameters are for atoms at rest. Velocities are for the γ ray of 23.87 keV. The splitting has the sign of eQVzz, for the excited level's tabulated quadrupole moment Q of −132 mb (Stone, IAEA, INDC(NDS)-0833, 2021).", "The isomer shift is against CaSnO₃ or SnO₂, from the density at the nucleus by a straight line that is fitted to the measured shifts of 27 sites. How well it ranks similar crystals hasn't been tested.", "Spin–orbit coupling is left out, which can move the gradients at and beside Hf and Sn. In our tests it moved some heavy elements' by next to nothing, and Bi's in Bi₂Se₃ by over half.", "The remaining notes are on the crystal's structure and ground state.", "The gap of a halide in r²SCAN+rVV10 is typically 25 to 35% too narrow, by our tests."], "values": {"sites": {"Sn": {"isomer_shift_mm_per_s": 4.31, "quadrupole_splitting_mm_per_s": -0.21, "Vzz_1e21_V_per_m2": 2.55, "asymmetry": 0, "Vzz_axis": "along c"}}}, "structure": {"cell": {"a": 6.861, "c": 11.44}, "sites": [["Hf", "2c", "1/3", "2/3", 0.25], ["Sn", "2a", 0, 0, 0.25], ["Cl", "12i", 0.0416, 0.3728, 0.1261]], "relaxed_in": "r²SCAN+rVV10", "starting_structure": "a calculated one from the Open Quantum Materials Database"}, "ground_state": {"method": "r²SCAN+rVV10", "program": "dft", "energy_above_hull_meV_per_atom": 7, "magnetic_order": "none"}, "notes_on_the_results": {"notes": ["By Löwdin's projections, Sn's valence shell holds 1.96 s and 1.28 p electrons, of which the p orbital along the axis of Vzz holds 0.40 electrons, and the two across it 0.44 each on average. These counts move charge from anions to cations, so they compare only between sites with like neighbours, and to about 0.03 electron. In our tests an imbalance of under 0.2 electron followed the gradient poorly. In a few test crystals an s electron was worth about +3.6 mm/s of shift, and a p electron −0.4."]}, "run_times": {"this_property": ["r²SCAN+rVV10 single point with electric field gradients (16 atoms, 144 k-points): 13 s on 16 vCPUs (Intel Xeon).", "r²SCAN+rVV10 single point (16 atoms, 144 k-points): 16 s on 16 vCPUs (AMD EPYC).", "Together these used 7.7 vCPU-minutes."]}}